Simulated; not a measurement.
{"formula": "MgRh2Al3", "space_group": "Cmcm", "property": "electric field gradients and quadrupole couplings", "method": {"name": "r²SCAN", "program": "dft", "known_error": "In our tests on 74 crystals, 83 quadrupole couplings of various elements lay typically 10% from the measured ones, and within 25% four times in five, though small ones can be far off."}, "notes": ["The gradients are for atoms at rest. Vzz is the tensor's principal value of largest size. A coupling is the size of eQVzz/h, for the isotope's tabulated quadrupole moment Q (Stone, IAEA, INDC(NDS)-0833, 2021). A site's number counts its element's sites in the structure's order."], "caution": "Some of these results are doubtful; see the notes after them.", "structure": {"cell": {"a": 8.856, "b": 8.367, "c": 5.625}, "sites": [["Mg", "4c", 0, 0.003, 0.25], ["Rh", "8e", 0.2659, 0, 0], ["Al", "4c", 0, 0.4992, 0.25], ["Al", "8g", 0.2484, 0.7503, 0.25]], "relaxed_in": "r²SCAN", "starting_structure": "a calculated one from the Alexandria database"}, "values": {"sites": {"Mg": {"Vzz_1e21_V_per_m2": 3.67, "asymmetry": 0.65, "isotope": "25Mg", "quadrupole_coupling_size_MHz": 17.7, "highest_NQR_line_MHz": 4.95}, "Rh": {"Vzz_1e21_V_per_m2": -8.13, "asymmetry": 0.03}, "Al1": {"Vzz_1e21_V_per_m2": 6.14, "asymmetry": 0.54, "Vzz_axis": "along b", "isotope": "27Al", "quadrupole_coupling_size_MHz": 21.8, "highest_NQR_line_MHz": 6.21}, "Al2": {"Vzz_1e21_V_per_m2": 5.81, "asymmetry": 0.67, "Vzz_axis": "along a", "isotope": "27Al", "quadrupole_coupling_size_MHz": 20.6, "highest_NQR_line_MHz": 5.75}}}, "ground_state": {"method": "r²SCAN", "program": "dft", "energy_above_hull_meV_per_atom": 109, "magnetic_order": "none"}, "notes_on_the_results": {"notes": ["By Löwdin's projections, Al1's p orbital along the axis of Vzz holds 0.49 electrons, and the two across it 0.79 each on average; Al2's p orbital along the axis of Vzz holds 0.59 electrons, and the two across it 0.83 each on average. These counts move charge from anions to cations, so they compare only between sites with like neighbours, and to about 0.03 electron. In our tests such counts followed large changes of a gradient, but not always those of about 10%.", "At Mg and Rh, a coarser mesh of k-points may change the gradient by up to a quarter, or by 0.04 × 10²¹ V/m² where it is small."]}, "run_times": {"this_property": ["r²SCAN single point with electric field gradients, 2 runs (12 atoms): 13 s (896 k-points) and 14 s (448 k-points) on 16 vCPUs (Intel Xeon).", "r²SCAN single point (12 atoms, 448 k-points): 17 s on 16 vCPUs (Intel Xeon).", "Together these used 12 vCPU-minutes."]}}